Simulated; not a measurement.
{"formula": "BN", "space_group": "Fmm2", "property": "shifts of the vibrations at Γ with pressure", "method": {"name": "harmonic modes at Γ, from force constants by displacements in r²SCAN+rVV10, in cells with 2% less and more volume, with the shape and atoms relaxed", "program": "The DFT code, with our own scripts for the modes and their slopes", "known_error": "In our tests on 14 insulators without moments, half of 62 measured slopes, all under 10 cm⁻¹ per GPa, were met within 0.4, and nine in ten within 1.1."}, "notes": ["A Grüneisen parameter is −d ln ν/d ln V, and a slope is that times the frequency over the bulk modulus, both at zero pressure and 0 K.", "Polar modes are taken at their transverse frequencies.", "In our tests, two codes' Grüneisen parameters differed by up to 0.15 for lines above 170 cm⁻¹, and mostly by up to 0.4 for those from 90 to 150, and none under 90 was compared.", "Wavevectors q are in the reciprocal axes of the conventional cell.", "The remaining notes are on the crystal's structure and ground state.", "The gap in r²SCAN+rVV10 is typically 20 to 30% too narrow, by our tests."], "caution": "Some of these results are doubtful; see the notes after them.", "values": {"highest_mode_slope_cm-1_per_GPa": 4.8, "highest_mode_gruneisen_parameter": 0.12, "least_gruneisen_parameter_of_modes_from_50_cm-1": -0.23, "modes": [{"frequency_cm-1": 768, "symmetry": "B2", "allowed_in": "Raman and infrared", "gruneisen_parameter": -0.23, "slope_cm-1_per_GPa": -5.0, "kinetic_energy_and_motion": "B 56%, N 44%"}, {"frequency_cm-1": 1372, "symmetry": "A1", "allowed_in": "Raman and infrared", "gruneisen_parameter": 0.12, "slope_cm-1_per_GPa": 4.8, "kinetic_energy_and_motion": "B 56%, N 44%"}, {"frequency_cm-1": 1372, "symmetry": "B1", "allowed_in": "Raman and infrared", "gruneisen_parameter": 0.12, "slope_cm-1_per_GPa": 4.8, "kinetic_energy_and_motion": "B 56%, N 44%"}], "bulk_modulus_GPa": 35, "percent_change_of_axes_for_1_percent_of_volume": {"a": 0.03, "b": 0.94, "c": 0.04}}, "measured": ["Measured on BN (cubic, F-43m): bulk modulus 369 GPa.", "Measured on BN (zinc blende, F-43m): bulk modulus 400 GPa (Brillouin scattering)."], "structure": {"cell": {"a": 2.502, "b": 6.587, "c": 4.327}, "sites": [["B", "4a", 0, 0, 0], ["N", "4a", 0, 0, 0.3335]], "relaxed_in": "r²SCAN+rVV10", "starting_structure": "a calculated one from the Materials Project"}, "ground_state": {"method": "r²SCAN+rVV10", "program": "dft", "energy_above_hull_meV_per_atom": 0, "magnetic_order": "none"}, "notes_on_the_results": {"notes": ["Its harmonic spectrum, by frozen waves, has a mode of 43i cm⁻¹ at the zone-boundary point q = (0, 1, 0), so the crystal may distort at 0 K, and all of this is for the undistorted structure."]}, "run_times": {"this_property": ["r²SCAN+rVV10 relaxation in a fixed cell, 6 runs (2 atoms, 1,920 k-points): from 7 s (1 step) to 10 s (3 steps) on 4 vCPUs (AMD EPYC), summing to 50 s.", "r²SCAN+rVV10 finite-difference Γ-point phonons with their ground state, 3 runs (2 atoms, 480 k-points): 10 to 11 s each on 4 vCPUs (AMD EPYC), summing to 31 s.", "Together these used 5.4 vCPU-minutes."]}}